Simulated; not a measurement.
{"formula": "FeCr2SeS3", "space_group": "Imm2", "property": "magnetocrystalline anisotropy and orbital moments", "method": {"name": "r²SCAN with spin–orbit coupling, by second variation with a local stand-in for r²SCAN's exchange–correlation kernel in the spins' response", "program": "dft", "known_error": "On insulators with first-row d³ or high-spin d⁵ ions in our tests, it missed the measured anisotropy by up to 0.35 meV per magnetic atom."}, "notes": ["The finest k-mesh has 1,728 points, with 145 empty bands and a smearing of 0.1 eV.", "The remaining notes are on the crystal's structure and ground state.", "r²SCAN's large moments can open a gap in a chalcogenide or pnictide of Fe, Co or Ni that is really a metal, as FeSe is, though a real gap may also be over twice as wide.", "r²SCAN can choose the wrong magnetic order, or give one to a crystal that really has none."], "caution": "Some of these results are doubtful; see the notes after them.", "values": {"anisotropy_constant_MJ_per_m3": null}, "structure": {"cell": {"a": 7.169, "b": 7.126, "c": 10.102}, "sites": [["Fe", "2a", 0, 0, 0], ["Fe", "2b", 0, 0.5, 0.223], ["Cr", "4c", 0.2439, 0, 0.3532], ["Cr", "4d", 0, 0.2482, 0.5981], ["Se", "4d", 0, 0.2596, 0.8467], ["S", "4c", 0.229, 0, 0.5911], ["S", "4c", 0.2748, 0, 0.115], ["S", "4d", 0, 0.2335, 0.3573]], "relaxed_in": "r²SCAN", "starting_structure": "a calculated one from the Materials Project"}, "ground_state": {"method": "r²SCAN", "program": "dft", "energy_above_hull_meV_per_atom": 2, "magnetic_order": "ferrimagnetic"}, "notes_on_the_results": {"notes": ["None of the figures below is given as a value, since r²SCAN loses the gap that the crystal has in its ground state.", "Spin–orbit coupling is added to the collinear state by second variation. In r²SCAN the spin moments within atomic spheres are Fe1 −3.28, Fe2 −3.29, Cr1 2.74, Cr2 2.77, Se −0.13, S1 −0.11, S2 −0.11, S3 −0.11 μB. The net spin moment gives μ₀M = 0.18 T. The magnetic atoms are taken to be those of Fe1, Fe2, Cr1 and Cr2.", "The easiest direction comes out as a. Spins along c cost 0.0301 meV per magnetic atom more, and along b, the hardest, 0.1026. The barrier between the first two is K = 0.112 MJ/m³, to within about 0.008 from the k-points and their smearing.", "Orbital moments within atomic spheres, in second variation, with the spins along a and then along c, and positive where parallel to the atom's spin: Fe1 0.075 and 0.074; Fe2 0.059 and 0.057; Cr1 −0.018 and −0.011; Cr2 −0.014 and −0.020; Se 0.003 and 0.004 μB.", "In the calculated order, spins are parallel out to 3.67 Å, and opposed in all of the Cr1–Fe1 pairs at 3.97 Å and in all of the Cr2–Fe1 pairs at 4.13 Å. An element's sites are numbered as they come in the structure. The real crystal's pattern can be another.", "The remaining notes are on the crystal's structure and ground state.", "Learned potentials relaxed some other structures of this formula and put them higher, and DFT didn't calculate them, so one may still be lower."]}, "run_times": {"this_property": ["r²SCAN single point with force-theorem magnetic anisotropy (14 atoms, 4×4×4 k-mesh, spin-polarised): 2.8 min on 4 vCPUs (AMD EPYC).", "r²SCAN single point with force-theorem magnetic anisotropy, 2 runs (14 atoms, 6×6×6 k-mesh, spin-polarised): 1.9 min and 9.4 min (12×12×12 k-mesh for the non-self-consistent bands) on 16 vCPUs (AMD EPYC).", "pymatgen, Ewald sums of magnetic dipoles: 2 s on 4 vCPUs (Intel Xeon).", "Together these used 3.2 vCPU-hours."]}}